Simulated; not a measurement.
{"formula": "Fe3Co5", "space_group": "Amm2", "property": "relaxed structure and formation energy", "method": {"name": "r²SCAN", "program": "dft", "known_error": "On magnetic metals in our tests, it missed measured formation enthalpies by 0.08 eV per atom and volumes by 2% on average. Its competing phases and elements may have used any of our builds. Put on one zero, their energies agreed within 0.13 meV per atom in nine of ten, but about one magnetic run in fifty ended in another state."}, "notes": ["A learned potential took the relaxation's first steps, and DFT finished it. No distortion of lower symmetry was looked for, except any that an order of spins or orbitals brings, so the crystal may be unstable against one.", "The hull is built from a list of measured and predicted phases of these elements, in the same method. Most of those were relaxed by a learned potential and then loosely by DFT, which in a few left the potential's cell as it was.", "In our tests the cohesive energies of 22 transition metals missed by 0.4 eV per atom on average, and a compound carries its elements' errors in proportion.", "The states at the Fermi level are averaged over about 0.1 eV.", "A label such as Fe1 counts that element's sites, in the structure's order.", "The formation energy is relative to ferromagnetic bcc Fe and ferromagnetic fcc Co (lower in r²SCAN than its usual form).", "r²SCAN puts the magnetic metals Cr, Fe and Co too low in energy beside many of their compounds, so one that has been made can seem unstable, most of all where that element is among its competing phases. In our tests, the formation energies of CoSb, Co₂P, Zr₂Co, HfCo₂, FeGe, FeSi and Cr₃Si lay about 0.1 to 0.2 eV per atom above measured ones, but those of Pt's alloys with Cr or Fe (CrPt₃, FePt, FePt₃ and Fe₃Pt) lay about as far below.", "r²SCAN can give a metal moments that are too large, or that the real one lacks, and can choose the wrong order."], "values": {"formation_energy_eV_per_atom": -0.109, "energy_above_hull_meV_per_atom": 56, "cohesive_energy_eV_per_atom": 4.81, "band_gap_eV": 0.0, "states_at_fermi_level_per_eV_per_atom": 0.66, "unenhanced_sommerfeld_coefficient_mJ_per_K2_per_mol_of_atoms": 1.56, "density_g_per_cm3": 8.5, "volume_Å3_per_atom": 11.29, "magnetic_order": "ferromagnetic", "kind_of_order_is_decided_in_this_method": true, "net_moment_μB_per_formula_unit": 18.04, "dimensions_of_bonding": 3, "is_polar": true, "nearest_neighbours_Å": {"Co–Co": 2.43, "Fe–Co": 2.43}, "neighbours": {"Fe1": "8 Co (4 at 2.43 and 4 at 2.80 to 2.89 Å) and 6 Fe (4 at 2.49 and 2 at 2.81 Å)", "Fe2": "9 Co (6 at 2.44 to 2.45 and 3 at 2.81 to 2.87 Å) and 5 Fe (2 at 2.49, 2 at 2.81 and 1 at 2.83 Å)", "Co1": "6 Fe (4 at 2.44, 1 at 2.80 and 1 at 2.89 Å) and 8 Co (4 at 2.46, 2 at 2.81 and 2 at 2.84 Å)", "Co2": "9 Co (4 at 2.43 to 2.45 and 5 at 2.81 to 2.85 Å) and 5 Fe (2 at 2.44, 2 at 2.45 and 1 at 2.81 Å)", "Co3": "5 Fe (2 at 2.43 and 3 at 2.81 to 2.87 Å) and 9 Co (6 at 2.43 to 2.46 and 3 at 2.81 to 2.85 Å)"}, "lowest_mixture_of_other_formulas": [{"formula": "Fe3Co4", "space_group": "I4/mmm", "share_of_atoms": 0.875, "formation_energy_eV_per_atom": -0.189, "structure_is_from": "Alexandria"}, {"formula": "Co", "share_of_atoms": 0.125}], "energy_above_that_mixture_meV_per_atom": 56}, "structure": {"cell": {"a": 2.809, "b": 11.294, "c": 5.693}, "sites": [["Fe", "2a", 0, 0, 0], ["Fe", "4e", 0.5, 0.1253, 0.2621], ["Co", "2a", 0, 0, 0.508], ["Co", "4d", 0, 0.2512, 0.5077], ["Co", "4e", 0.5, 0.126, 0.7585]], "relaxed_in": "r²SCAN", "before_relaxation": {"source": "a calculated one from the Alexandria database", "space_group": "Amm2", "cell": {"a": 2.811, "b": 11.204, "c": 5.766}, "sites": [["Fe", "2a", 0, 0, 0], ["Fe", "4e", 0.5, 0.127, 0.2523], ["Co", "2a", 0, 0, 0.4933], ["Co", "4d", 0, 0.2495, 0.5006], ["Co", "4e", 0.5, 0.1215, 0.7534]]}}, "notes_on_the_results": {"notes": ["Another structure of this formula, one from Alexandria in space group Cmmm, lies 42 meV per atom below the crystal. That structure has a formation energy of −0.150 eV per atom and 11.3 Å³ per atom, and is listed with 8 atoms in its primitive cell. On its own mesh of k-points, that structure's gap is zero in r²SCAN."]}, "run_times": {"relaxation_and_ground_state": ["The learned potential PET-OMat, first guess at the structure, which DFT may not use (8 atoms): 16 s on 4 vCPUs (Intel Xeon).", "r²SCAN single point, 30 runs: from 15 s (8 atoms, 120 k-points, spin-polarised) to 1.8 min (16 atoms, 168 k-points, spin-polarised, light settings) on 4 vCPUs (Intel Xeon), summing to 26 min.", "r²SCAN single point, 16 runs (spin-polarised): from 9 s to 25 s (both of those: 16 atoms, 200 k-points, light settings) on 16 vCPUs, summing to 4.0 min.", "r²SCAN relaxation, 4 runs (spin-polarised): from 15 s (8 atoms, 440 k-points, 6 steps) to 70 s (16 atoms, 200 k-points, 8 steps) on 16 vCPUs (AMD EPYC), summing to 2.5 min.", "r²SCAN single point with band energies (8 atoms, 936 k-points, bands at 367 k-points, spin-polarised): 40 s on 16 vCPUs (AMD EPYC).", "Together these used 3.6 vCPU-hours."]}}